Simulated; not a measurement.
{"formula": "Tl2CrS3", "space_group": "C2/c", "property": "magnetic ground state among collinear orders", "method": {"name": "r²SCAN+rVV10", "program": "dft", "known_error": "On insulators without a U in our tests, it told rightly whether a magnet has a net moment or is an antiferromagnet in 124 of 135, missed measured ordered moments by 0.4 μB on average, and gave an order to 9 of 22 that really have none. Its competing phases and elements may have used any of our builds. Put on one zero, their energies agreed within 0.13 meV per atom in nine of ten, but about one magnetic run in fifty ended in another state."}, "notes": ["The moments are spins alone, and a site's is that within a sphere whose radius is about 0.4 of its atom's shortest bond.", "A label such as S1 counts that element's sites, in the structure's order.", "The values with spin–orbit coupling rest on a further run, with no atom moved and the spins started along c. All the others leave it out.", "Without a U, the gap in r²SCAN+rVV10 of a compound with moments on an open d shell can be several times too narrow."], "caution": "Some of these results are doubtful; see the notes after them.", "values": {"magnetic_order": "antiferromagnetic", "kind_of_order_is_decided_in_this_method": true, "net_moment_μB_per_formula_unit": 0.0, "site_moments_μB": {"Cr": [2.02, -2.02], "S1": [0.07, -0.07], "S2": [0.09, -0.09]}, "with_spin_orbit": {"sizes_of_spin_moments_μB": {"Cr": 2.02}}, "without_it_on_the_same_k_points": {"sizes_of_spin_moments_μB": {"Cr": 2.02}}, "list_of_orders": [{"order": "the ground state's order (spins opposed in none of the Cr–Cr pairs at 3.41 Å and half at 7.01 Å)", "energy_meV_per_magnetic_atom": -3.0}, {"order": "parallel spins", "energy_meV_per_magnetic_atom": 0}, {"order": "spins opposed in none of the Cr–Cr pairs at 3.41 Å and all at 7.01 Å", "energy_meV_per_magnetic_atom": 1.3}, {"order": "spins opposed in 1/4 of the Cr–Cr pairs at 3.41 Å and half at 7.01 Å", "energy_meV_per_magnetic_atom": 16.0}, {"order": "spins opposed in all of the Cr–Cr pairs at 3.41 Å and all at 7.01 Å", "energy_meV_per_magnetic_atom": 62}]}, "structure": {"cell": {"a": 12.104, "b": 7.649, "c": 6.45, "beta": 98.53}, "sites": [["Tl", "8f", 0.1622, 0.1453, 0.1637], ["Cr", "4e", 0, 0.574, 0.25], ["S", "4e", 0, 0.8609, 0.25], ["S", "8f", 0.1231, 0.4434, 0.4917]], "relaxed_in": "r²SCAN+rVV10", "starting_structure": "a calculated one from the Alexandria database"}, "ground_state": {"method": "r²SCAN+rVV10", "program": "dft", "energy_above_hull_meV_per_atom": 111}, "notes_on_the_results": {"notes": ["By their coarse meshes of k-points, the list's energies can be several meV off.", "Spins are parallel out to 6.45 Å, and opposed in half of the Cr–Cr pairs at 6.96 Å and in half at 7.16 Å. The spins form (110) layers 0.9 to 5.5 Å apart, two up and two down.", "This is the lowest state found from 17 collinear starts. The list's distances and energies, per Cr, are from rougher runs with fewer k-points, on the structure relaxed from parallel spins. With the two compared states relaxed and with the full k-points, this state lies 3.5 meV per Cr below parallel spins. The list leaves out further states, from +32 up. In the list, the state at 0 is a metal."]}}